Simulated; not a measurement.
{"material": "amorphous Ga₂₆Ge₂₅Se₄₉", "family": "infrared chalcogenide glasses", "design": {"base": "Se", "second": "Ga", "second_percent": 26, "third": "Ge", "third_percent": 25, "fourth": null, "fourth_percent": 0}, "nominal_atomic_percent": {"Ga": 26.0, "Ge": 25.0, "Se": 49.0}, "method": "One cell of this glass, which learned potentials quenched from the melt and DFT then relaxed. One cell's values scatter about the glass's. The melts were cooled under a load, which was chosen to bring six trial glasses near their measured densities. So fast a quench leaves more disorder than a real glass has, and the composition may really crystallise or unmix. VASP then calculated the cells in r²SCAN+rVV10 at one k-point, without spin. A cell counts as relaxed if no force is over 0.15 eV/Å. A learned potential proposes how the ions follow a strain or a field, and directions in which it slides are pinned. That can leave one cell's modulus a fifth too high. The moduli are Voigt's averages, an upper bound. Neighbours are counted within 0.4 Å of the sum of their covalent radii but not across four-membered rings, and their means are over the atoms. The mean bond length averages each kind of bond's median. The formation energy is from the elements' crystals and molecules, whose runs had their own cutoff and k-meshes, with no correction. The electrons' responses are plain r²SCAN's. The spectrum is of independent electrons on a finer mesh, with the empty bands raised by HSE06's shift. Tauc's line is fitted where α is 100,000 to 400,000 per cm. The index is at 1550 nm, from that spectrum alone. The index leaves out the defects' absorption, below the Tauc gap or under 0.25 eV in r²SCAN. A nearly gapless cell's index can be a fifth from the others'.", "check_against_measurements": {"summary": "Against measurements on chalcogenide films and glasses, this method's mean error, and its root-mean-square error in a change, were: density 3% low and 4% (32 cases, and 1 with no value); Young's modulus 14% low and 20% (32 cases); index 7% high and 11% (18 cases); dielectric constant κ 4% high and 24% (8 cases, and 2 with no value); Tauc gap 22% low and 29% (27 cases). Over amorphous materials of all sorts, they were 1% high and 2% for 50 bond lengths, and 1% high and 13% for 53 coordination numbers. Between like materials the Tauc gap did no better than predicting no change. There were too few cases to judge dielectric constant κ. No formation energy or thermal conductivity was compared.", "properties": {"density": {"bar": "met", "least_change_taken_as_resolved": "10%"}, "Young's modulus": {"bar": "missed, with an error in a change of 20%, against a bar of 13% and 44% for predicting no change", "least_change_taken_as_resolved": "22%"}, "refractive index": {"bar": "missed, with an error in a change of 11%, against a bar of 3.5% and 22% for predicting no change", "least_change_taken_as_resolved": "13%"}, "mean bond length": {"bar": "missed, with an error in a change of 2.7% among films, against a bar of 2% and 22% for predicting no change", "least_change_taken_as_resolved": "4%"}, "mean coordination number": {"bar": "missed, with an error in a change of 13% (15% among films), against a bar of 10% and 69% for predicting no change", "least_change_taken_as_resolved": "17%"}}, "failed": {"Tauc gap, between like materials": "an error in a change of 29%, against a bar of 9% and 24% for predicting no change"}}, "atoms_in_the_cell": {"Ga": 26, "Ge": 25, "Se": 49}, "density_g_per_cm3": 4.887, "youngs_modulus_gpa": 42.757, "mean_coordination": 3.26, "mean_bond_length_angstrom": 2.485, "formation_energy_ev_per_atom": -0.352, "static_dielectric_constant": 15.995, "refractive_index": 3.204, "tauc_gap_ev": 0.937, "bulk_modulus_gpa": 29.989, "shear_modulus_gpa": 16.935, "electronic_dielectric_constant": 9.47, "hse06_gap_between_levels_at_gamma_ev": 0.997, "failures": [], "structure_from_the_learned_potential": {"cubic_cell_side_angstrom": 13.692, "positions_angstrom": {"Ga": [[8.117, 4.251, 0.598], [2.143, 7.029, 12.884], [3.835, 1.369, 11.627], [9.313, 6.512, 11.596], [11.926, 10.843, 5.97], [0.627, 5.673, 2.318], [3.886, 0.812, 5.307], [9.717, 4.456, 8.26], [9.01, 10.335, 11.452], [4.144, 11.167, 7.019], [5.357, 4.822, 12.274], [10.328, 2.947, 11.557], [5.22, 11.396, 10.925], [0.467, 0.078, 7.464], [11.314, 11.499, 8.908], [12.603, 9.075, 11.817], [5.808, 8.581, 4.558], [10.469, 6.356, 1.942], [1.752, 12.083, 11.273], [2.601, 9.078, 2.718], [7.027, 12.287, 4.391], [7.142, 1.573, 6.775], [9.088, 9.709, 3.131], [9.571, 3.952, 4.928], [13.66, 4.292, 7.129], [8.823, 6.202, 5.145]], "Ge": [[0.486, 1.293, 9.599], [1.68, 13.013, 13.559], [12.539, 0.702, 11.541], [9.467, 0.205, 1.287], [13.027, 9.074, 0.595], [7.265, 12.71, 1.887], [5.786, 4.289, 5.461], [1.296, 7.724, 6.382], [6.358, 5.017, 7.893], [5.163, 0.165, 0.855], [4.19, 5.694, 2.085], [5.483, 7.832, 10.336], [1.725, 8.39, 9.257], [13.158, 12.889, 0.985], [11.061, 12.843, 13.253], [11.25, 1.958, 1.377], [12.845, 0.83, 2.954], [11.003, 11.077, 3.773], [3.751, 3.954, 3.973], [7.876, 11.167, 8.013], [12.928, 10.874, 2.316], [0.57, 10.085, 5.86], [1.46, 3.567, 5.231], [7.778, 10.351, 1.139], [3.54, 6.583, 6.832]], "Se": [[1.427, 1.051, 5.428], [0.759, 3.64, 9.306], [5.712, 3.943, 0.834], [12.252, 2.902, 13.065], [4.815, 1.885, 7.192], [5.727, 13.526, 12.01], [8.263, 2.6, 12.619], [2.131, 5.008, 0.549], [6.653, 6.338, 4.039], [10.925, 1.427, 9.863], [9.98, 3.968, 2.347], [4.045, 1.737, 3.152], [9.997, 10.551, 13.648], [7.705, 9.968, 5.131], [10.847, 5.032, 10.405], [4.927, 9.348, 2.514], [10.413, 8.473, 10.7], [2.704, 0.17, 9.81], [2.187, 1.613, 13.33], [1.335, 10.936, 3.69], [1.736, 11.469, 7.492], [7.136, 5.881, 10.788], [10.381, 7.685, 3.924], [11.178, 3.271, 6.714], [9.235, 12.244, 10.027], [4.538, 12.2, 4.88], [8.532, 6.5, 7.542], [11.872, 13.046, 7.081], [1.764, 9.114, 0.408], [13.017, 6.626, 7.077], [4.815, 8.787, 6.778], [3.212, 6.471, 9.243], [3.512, 12.046, 1.067], [0.419, 7.208, 11.124], [7.541, 2.574, 4.588], [10.583, 13.443, 3.517], [4.53, 7.133, 12.588], [13.428, 3.899, 3.544], [7.791, 3.004, 8.649], [1.839, 7.108, 3.861], [8.694, 6.641, 0.289], [8.284, 13.16, 6.402], [5.584, 12.215, 8.657], [6.727, 9.757, 11.899], [4.316, 3.485, 10.674], [10.82, 9.574, 7.624], [13.048, 11.225, 10.678], [3.122, 10.105, 10.928], [12.575, 6.613, 0.827]]}}, "structure_relaxed_by_dft": {"cubic_cell_side_angstrom": 13.658, "positions_angstrom": {"Ga": [[8.151, 4.24, 0.584], [2.197, 7.068, 12.886], [3.876, 1.327, 11.637], [9.36, 6.495, 11.561], [11.815, 10.888, 5.912], [0.593, 5.655, 2.274], [3.853, 0.784, 5.255], [9.752, 4.414, 8.226], [9.052, 10.287, 11.388], [4.089, 11.143, 7.032], [5.384, 4.81, 12.285], [10.417, 2.907, 11.559], [5.244, 11.375, 10.828], [0.488, 0.108, 7.499], [11.25, 11.576, 8.904], [12.595, 9.093, 11.797], [5.765, 8.543, 4.611], [10.45, 6.356, 1.97], [1.789, 12.092, 11.297], [2.562, 9.114, 2.718], [7.0, 12.264, 4.419], [7.191, 1.509, 6.802], [8.919, 9.658, 3.092], [9.484, 3.942, 4.865], [13.558, 4.303, 7.018], [8.756, 6.196, 5.138]], "Ge": [[0.559, 1.383, 9.597], [1.673, 13.006, 13.605], [12.71, 0.732, 11.562], [9.404, 0.083, 1.203], [13.004, 9.093, 0.588], [7.19, 12.615, 1.905], [5.698, 4.134, 5.599], [1.211, 7.697, 6.29], [6.39, 4.989, 7.974], [5.181, 0.257, 0.907], [4.242, 5.721, 2.114], [5.496, 7.798, 10.252], [1.741, 8.373, 9.28], [13.01, 12.918, 0.92], [10.91, 12.72, 13.087], [11.226, 1.867, 1.345], [12.758, 0.755, 3.01], [10.874, 11.052, 3.706], [3.733, 3.958, 3.983], [7.865, 11.029, 8.032], [12.839, 10.906, 2.283], [0.489, 10.076, 5.856], [1.432, 3.578, 5.167], [7.592, 10.241, 1.078], [3.435, 6.546, 6.836]], "Se": [[1.421, 1.059, 5.433], [0.844, 3.702, 9.134], [5.754, 3.927, 0.878], [12.304, 2.976, 13.106], [4.826, 1.92, 7.117], [5.75, 13.421, 12.03], [8.314, 2.568, 12.587], [2.176, 5.039, 0.556], [6.591, 6.328, 4.07], [11.057, 1.416, 9.849], [9.974, 3.95, 2.341], [3.968, 1.76, 3.1], [9.903, 10.421, 13.634], [7.644, 9.939, 5.182], [10.868, 4.989, 10.362], [4.885, 9.317, 2.568], [10.481, 8.431, 10.625], [2.763, 0.16, 9.78], [2.169, 1.653, 13.28], [1.277, 10.955, 3.703], [1.686, 11.436, 7.499], [7.165, 5.869, 10.771], [10.338, 7.674, 3.958], [11.137, 3.227, 6.602], [9.184, 12.264, 10.035], [4.494, 12.149, 4.891], [8.547, 6.474, 7.55], [11.852, 13.078, 7.055], [1.784, 9.178, 0.4], [12.87, 6.624, 6.938], [4.73, 8.737, 6.815], [3.159, 6.405, 9.241], [3.488, 12.13, 1.235], [0.45, 7.221, 11.158], [7.476, 2.512, 4.591], [10.459, 13.442, 3.513], [4.581, 7.138, 12.567], [13.499, 3.712, 3.321], [7.821, 2.964, 8.663], [1.795, 7.104, 3.825], [8.701, 6.639, 0.276], [8.303, 13.065, 6.454], [5.569, 12.227, 8.602], [6.761, 9.668, 11.641], [4.429, 3.428, 10.668], [10.664, 9.676, 7.597], [13.09, 11.169, 10.58], [3.159, 10.098, 10.939], [12.531, 6.623, 0.791]]}}, "run_times": ["melt and quench on a learned NEP in LAMMPS, and an anneal on PET-MAD-S 1.6, 6 runs (100 atoms): 1,034 to 1,424 s each on 4 vCPUs (AMD EPYC).", "r²SCAN+rVV10 relaxation in VASP, 6 runs (100 atoms): 292 to 895 s each on 16 vCPUs (AMD EPYC, Intel Xeon).", "r²SCAN response to a field in VASP, 4 runs (100 atoms): 1,167 to 1,825 s each on 16 vCPUs (AMD EPYC, Intel Xeon).", "r²SCAN+rVV10 force constants in VASP, 4 runs (100 atoms): 528 to 638 s each on 16 vCPUs (AMD EPYC).", "r²SCAN+rVV10 elastic constants in VASP, 6 runs (100 atoms): 518 to 795 s each on 16 vCPUs (AMD EPYC, Intel Xeon).", "HSE06 levels in VASP, 4 runs (100 atoms): 148 to 230 s each on 16 vCPUs (AMD EPYC).", "r²SCAN optical spectrum in VASP, 4 runs (100 atoms): 319 to 566 s each on 16 vCPUs (AMD EPYC)."]}